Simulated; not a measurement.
{"formula": "V3Si", "space_group": "Pm-3n", "property": "the elastic constants, and the bulk, shear and Young's moduli", "method": {"name": "small strains, starting from the crystal as relaxed in vdW-DF2", "program": "VASP 6.6.1", "run_in": "vdW-DF2", "as_run": ["VASP strained the relaxed crystal, in vdW-DF2."], "in_general": "The cell is strained slightly along each independent direction, its atoms are relaxed, and the elastic constants are read from the stresses, in the ground state's own method and magnetic order. The moduli are Hill's means for a dense polycrystal at 0 K. They say how a perfect crystal gives at first, and nothing of when it yields or breaks. Our DFT code, VASP or ABINIT gives the forces and stresses, and our own scripts fit the constants to them. Outside our DFT code they also relax the atoms, and they correct VASP's stress for its cutoff."}, "notes": ["VASP strained the relaxed crystal, in vdW-DF2."], "values": {"bulk_modulus_in_GPa": 176, "shear_modulus_in_GPa": 43, "Young's_modulus_in_GPa": 120}, "structure": {"cell": {"a": 4.771}, "sites": [["V", "6c", 0.25, 0, 0.5], ["Si", "2a", 0, 0, 0]], "relaxed_in": "vdW-DF2", "starting_structure": "a measured one from the Crystallography Open Database"}, "notes_on_the_results": {"notes": ["Elastic constants in GPa (atoms relaxed under strains of about 2%): C₁₁ = 220, C₁₂ = 153, C₄₄ = 51.7.", "A polycrystal, by Hill's mean: bulk modulus 176 GPa, shear modulus 43.4 GPa, Young's modulus 120 GPa, Poisson's ratio 0.39."]}, "run_times": {"this_calculation": ["The learned potential PET-OMat, finite-difference Hessian to precondition DFT's relaxation, 2 runs (8 atoms): 9 to 10 s each on 4 vCPUs (Intel Xeon).", "VASP, vdW-DF2 relaxation in a fixed cell for the elastic constants, 2 runs (8 atoms, 14×14×14 k-mesh): 19 min (4 steps) and 32 min (5 steps) on 16 vCPUs (Intel Xeon).", "Together these used 14 vCPU-hours."]}}